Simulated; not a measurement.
{"formula": "Ba2GaAsO", "space_group": "P2_1/m", "property": "lattice thermal conductivity", "of": {"temperature_K": 600}, "method": {"name": "the phonons' Boltzmann equation with three-phonon, four-phonon and isotope scattering, and wave-like tunnelling between branches, on forces from r²SCAN+rVV10", "program": "The DFT code, phono3py 4.13 and FourPhonon 1.3, with our own scripts for the force constants", "known_error": "In our test of r²SCAN near 300 K on 7 crystals with such strongly damped phonons, it was typically a factor of 1.4 from the measured value, and mostly too low."}, "notes": ["The crystal is taken as perfectly ordered, and any mixing of its elements on one kind of site, as in a solid solution, would usually lower the conductivity, and greatly if their masses differ widely.", "The conductivity is a mean over directions, for the perfect lattice as it is at 0 K, whether or not that survives to this temperature.", "The force constants were fitted to the forces in 142 randomly displaced supercells, without the long-range forces of Born charges, for which the crystal's gap in r²SCAN+rVV10 is too narrow.", "The strongest bonds set the cubic forces' share, which says little of a loosely held atom.", "The carriers' medians are weighted by the heat that each mode carries, and that of the free path needn't be the product of the other two. These medians follow whichever modes still carry the heat, so more scattering can raise them.", "Branches are counted from the lowest at each wavevector.", "The phonons' mesh has 945 wavevectors, and a listed mode's share of the heat is that of all its equivalent wavevectors together. The modes nearest Γ also stand for the longer waves that the mesh misses, so their shares, and those of the lowest frequencies, depend on the mesh. The four-phonon rates are sampled at random, so the lifetime and share of a mode that is scattered mostly that way can be far off.", "Tunnelling between branches is in the conductivity, and is left out of the shares of the heat and of the medians.", "An element's sites are numbered in the order in which the structure lists them.", "Wavevectors q are in the reciprocal axes of the conventional cell."], "caution": "Some of these results are doubtful; see the notes after them.", "values": {"conductivity_W_per_m_K": 0.83, "conductivity_by_axis_W_per_m_K": {"a": 0.72, "b": 1.0, "c": 0.71}, "principal_conductivities_W_per_m_K": [0.64, 0.82, 1.0], "isotopically_pure_conductivity_W_per_m_K": 0.83, "conductivity_in_100_nm_grains_W_per_m_K": 0.73, "conductivity_by_axis_within_one_100_nm_grain_W_per_m_K": {"a": 0.64, "b": 0.91, "c": 0.62}, "frequency_below_which_heat_is_carried_in_100_nm_grains_cm-1": {"50%": 45, "90%": 116}, "percent_of_heat_by_the_lowest_three_branches_in_100_nm_grains": 54, "lattice_thermal_diffusivity_mm2_per_s": 0.54, "isochoric_heat_capacity_MJ_per_m3_K": 1.52, "heat_carriers": {"median_free_path_nm": 5.8, "median_speed_km_per_s": 1.8, "median_lifetime_ps": 2.9, "percent_of_heat_capacity_that_carries_half_the_heat": 1.5}, "frequency_below_which_heat_is_carried_cm-1": {"50%": 38, "90%": 109}, "percent_of_heat_by_frequency_cm-1": {"0 to 20": 24, "20 to 40": 27, "40 to 60": 17, "60 to 80": 11, "80 to 100": 8, "100 to 120": 4, "120 to 140": 2, "140 to 160": 1, "160 to 180": 0, "over 180": 5}, "percent_of_heat_by_branch": {"1": 20, "2": 22, "3": 18, "4": 7, "5": 4, "6": 3, "7 to 30": 26}, "modes_that_carry_the_most_heat": [{"branch": 3, "at": "q = (0, 0, 1/7)", "equivalent_wavevectors": 2, "frequency_cm-1": 20, "speed_km_per_s": 3.9, "lifetime_ps": 20, "percent_of_heat": 2.6}, {"branch": 3, "at": "q = (0, 1/15, 0)", "equivalent_wavevectors": 2, "frequency_cm-1": 19, "speed_km_per_s": 3.7, "lifetime_ps": 21, "percent_of_heat": 2.5}, {"branch": 2, "at": "q = (0, 1/15, 1/7)", "equivalent_wavevectors": 4, "frequency_cm-1": 13, "speed_km_per_s": 1.8, "lifetime_ps": 40, "percent_of_heat": 2.0}, {"branch": 2, "at": "q = (1/9, 0, 0)", "equivalent_wavevectors": 2, "frequency_cm-1": 13, "speed_km_per_s": 2.3, "lifetime_ps": 34, "percent_of_heat": 1.8}, {"branch": 1, "at": "q = (0, 1/15, 0)", "equivalent_wavevectors": 2, "frequency_cm-1": 10, "speed_km_per_s": 1.9, "lifetime_ps": 55, "percent_of_heat": 1.8}, {"branch": 3, "at": "q = (1/9, 1/15, 0)", "equivalent_wavevectors": 4, "frequency_cm-1": 29, "speed_km_per_s": 3.7, "lifetime_ps": 8.1, "percent_of_heat": 1.8}, {"branch": 2, "at": "q = (1/9, 0, −1/7)", "equivalent_wavevectors": 2, "frequency_cm-1": 14, "speed_km_per_s": 2.0, "lifetime_ps": 40, "percent_of_heat": 1.5}, {"branch": 3, "at": "q = (1/9, 0, 0)", "equivalent_wavevectors": 2, "frequency_cm-1": 21, "speed_km_per_s": 3.4, "lifetime_ps": 13, "percent_of_heat": 1.5}], "heat_capacity_weighted_anharmonic_linewidth_percent_of_frequency": 6.4, "cubic_forces_at_classical_thermal_displacements_percent_of_harmonic": 29, "four_phonon_percent_of_heat_carrying_phonons_scattering": 19, "tunnelling_percent_of_conductivity": 20}, "structure": {"cell": {"a": 6.519, "b": 4.44, "c": 9.445, "beta": 100.71}, "sites": [["Ba", "2e", 0.1923, 0.25, 0.401], ["Ba", "2e", 0.6995, 0.25, 0.9379], ["Ga", "2e", 0.6692, 0.25, 0.3177], ["As", "2e", 0.1481, 0.25, 0.7795], ["O", "2e", 0.4045, 0.25, 0.1934]], "relaxed_in": "r²SCAN+rVV10", "starting_structure": "a calculated one from the Alexandria database"}, "ground_state": {"method": "r²SCAN+rVV10", "program": "dft", "energy_above_hull_meV_per_atom": 67, "magnetic_order": "none"}, "notes_on_the_results": {"notes": ["The direction of the lowest principal value lies 39° from c.", "The conductivity would be 23% higher without four-phonon scattering, and 1% lower in the relaxation-time approximation.", "Our own correction for the longest sound waves, which phono3py's mesh samples poorly, gives 9% of the conductivity.", "The grains' walls are taken to scatter every phonon. The conductivity in grains includes 0.16 W/(m K) of tunnelling, which was calculated again with the walls' scattering added to the modes' widths. The values by axis within one grain include tunnelling.", "Tunnelling isn't calculated again for the mean values without four-phonon scattering and with one isotope of each element, but is held at 0.16 W/(m K).", "By the fitted force constants, the lowest optical mode at Γ is 40 cm⁻¹, moving the atoms mostly along a, with 88% of its kinetic energy on Ba (66% on Ba2 and 22% on Ba1); and the lowest mode of the waves that double the cell, at q = (0, 0, 1/2), is 16 cm⁻¹, moving the atoms mostly along a, with 56% of its kinetic energy on Ba (51% on Ba1), 19% on As and 18% on Ga. Under 40 cm⁻¹ the fit can be off by tens of cm⁻¹, and can hide a weak instability. A mode can be low because its atoms are heavy, so these shares needn't show which atom is held most loosely.", "At 600 K its phonons are strongly damped. Heat then also shifts their frequencies, which is left out, and can change the value by a third or more.", "A separate calculation of its harmonic spectrum, by frozen waves, found no imaginary mode at its own wavevectors.", "The remaining notes are on the crystal's structure and ground state.", "In r²SCAN+rVV10, a gap as narrow as this crystal's is often half the real one, or less."]}, "run_times": {"this_property": ["Drawing of randomly displaced supercells: 2 s on 4 vCPUs (AMD EPYC).", "r²SCAN+rVV10 single point, 146 runs: from 12 s (30 atoms, 24 k-points) to 79 s (50 atoms, 48 k-points) on 16 vCPUs, summing to 70 min.", "phono3py and FourPhonon, phonon Boltzmann transport with three-phonon scattering and randomly sampled four-phonon processes, after a fit of force constants to given forces (10 atoms, 945 three-phonon q-points): 5.4 min on 16 vCPUs (AMD EPYC).", "Together these used 20 vCPU-hours."]}}